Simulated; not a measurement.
{"property": "core-level binding energies and their shifts (XPS)", "surface": "AlN(0001), with OH on three in four of the top Al atoms and H₂O on the rest", "species": "AcOH (acetic acid), after a reaction on the surface. It is split into C2H3O2 (bonded to the surface's Al) and H (bonded to the surface's O). H2O came loose from the slab. Within the adsorbate 1 O–H bond opened. Within the slab 1 Al–O and 1 O–H bonds opened and 1 O–H bond formed.", "structure_from": "r²SCAN+rVV10 in our DFT code relaxed it, after a search with a learned potential. That search was for the whole adsorbate and met this product on the way, so other products may lie lower, and the barrier to it wasn't calculated. In that functional it lies at -1.10 eV from the clean slab and the free adsorbate.", "series": ["Core levels of the products of the adsorption of AcOH on hydroxylated (0001) faces of semiconductors, changing the compound", "Core levels of the products of the adsorption of AcOH on AlN(0001), changing how the surface is ended"], "slab": "The slab was cut from the bulk crystal, with 4 bilayers, and H on three in four of the back's N atoms, which fills its bands. The lowest 2 bilayers and those H are held. The top's arrangement is the lowest in DFT of several that annealing with the learned potential PET-MAD-S proposed. Here its cell has 48 N, 48 Al, 28 H, 14 O and 2 C in all, on 1.00 nm², which makes 1.00 of the added species per nm². The slab is undoped, so the field of the crystal's spontaneous polarisation isn't screened by carriers. Its lowest empty level lies at its back, which narrows its gap and can take an adsorbate's electron. The clean face is metastable, as a rearranged form of a slab of 132 atoms lies about 2.1 eV lower in r²SCAN+rVV10.", "definition": "A binding energy is the energy that takes one electron out of that atom's core shell, with the other electrons relaxed and the nuclei held, as in the main line of an X-ray photoelectron spectrum (XPS). It counts from the clean face's vacuum level, with the substrate's own lines held where they are on the clean face, as spectra are aligned in practice. A measured spectrum counts from the sample's Fermi level, and so lies several eV lower, so it's the distances between the lines here, the substrate's included, that compare with one. A shift is this line less the other, so that a positive one is a higher binding energy. Its initial-state part is the change in the depth of the shell's Kohn–Sham level without a hole, and its final-state part is the rest, which is negative where the hole is better screened. Satellites, multiplets and vibrations are left out.", "method": "Plane-wave PAW DFT in VASP 6.6.1, in r²SCAN, HSE06 and PBEsol, all on that one structure, with a cutoff of 450 eV, real-space projectors, Gaussian smearing of 0.05 eV, the Γ point, and the Coulomb kernel cut off across the vacuum. The PAW files are N_GW, Al_GW, H, O and C. Each energy is the difference of two self-consistent total energies, with and without the hole (ΔSCF). The hole is spherical and has no spin, and the rest of the core is frozen. The runs have no spin. The electron leaves the slab. Our own classical correction turns the thin slab, with a hole in every cell, into a thick solid with one hole. It treats the hole as a charge in a layered dielectric (after Komsa and Pasquarello, Phys. Rev. Lett. 110, 095505, 2013), whose permittivity is the slab's own answer to a field in r²SCAN. With a hole the bands' fillings are held, with few or no empty bands, so VASP's warnings of too few bands and of their order are expected. The energy is minimised until a step gains under 3 meV, or for at most 16 steps (twice, if those still gain over 30), in PBEsol from the ground state's orbitals, and then in each other functional from the last one's. That aims at the state which grows out of the ground state, though where the hole pulls an empty level down, electrons can drift into it. Charges are Bader's, from critic2, and count the hole's own. They're only a rough guide to a shift, since a hole makes its atom's basin swell, and the border between two atoms of one element moves easily. So a species' gain of Bader electrons overstates what the hole draws from the slab, most of all where its atom is bonded to the surface. A bond here is a distance within about 0.4 Å of the sum of two covalent radii.", "scale": "The calculation gives only differences, so each functional is made to match one measured line of each element, which no shift depends on: O 1s at 539.9 eV in H2O gas (as given by Ozaki et al., 2016); C 1s at 290.84 eV in CH4 gas (as given by Wang and Chong, 2025); Al 2p3/2 at 72.7 eV from the Fermi level in aluminium (as given by Preobrajenski et al., 2021), with HSE06 made to match r²SCAN on AlCl3 gas instead; N 1s at 405.52 eV in NH3 gas (as given by Jana and Herbert, 2023). ", "known_errors": "Our lab check was on OH, water and small molecules on oxides, half of them on TiO₂. r²SCAN missed 14 measured shifts between two lines of one element in one sample by 0.30 eV on average, or 11% of their mean size (HSE06 by 0.31 eV and PBEsol by 0.29 eV), and by 1.1 at most, and had the right sign in 14 of the 14 of 0.2 eV or more. It missed 4 distances between lines of unlike elements by 0.34 eV on average, or 0.16% (HSE06 by 0.26 eV and PBEsol by 0.53 eV), and by 0.5 at most. That met our own marks. It had no case like this one, with such a species on this sort of substrate, so these values' errors may be larger. The scale of Al is set in a metallic crystal, and carries over to other materials less well. On such scales r²SCAN's binding energies of gases were off from measurements by -0.1 to +0.1 eV for Sn, -1.2 to -0.3 eV for Ti, -1.1 to -0.3 eV for Cr, +0.3 to +0.4 eV for Fe and +0.2 to +0.9 eV for Co (at most 0.3%), and no other element was tested. A distance between such a line and another element's has that error too, and shifts between like compounds should be surer. On the molecules by which we chose the PAW files, r²SCAN's shifts differed on average from those of all-electron PySCF, whose whole core relaxes, by 0.03 eV for O (2%; 8 molecules; 0.05 eV in the final-state part alone), 0.05 eV for C (1%; 10 molecules; 0.03 eV in the final-state part alone), 0.15 eV for Al (6%; 6 molecules; 0.09 eV in the final-state part alone) and 0.04 eV for N (1%; 8 molecules; 0.02 eV in the final-state part alone). In tests on a few insulators and semiconductors, a line moved by 0.03 eV on average and 0.16 at most with the holes twice as far apart, at the same coverage (21 holes, in PBEsol); by 0.03 eV on average and 0.10 at most with a thicker slab (9 holes, in PBEsol); by 0.01 eV on average and 0.08 at most with a finer k-mesh (15 holes, in PBEsol); by 0.03 eV on average and 0.13 at most with a cutoff of 600 eV and exact projectors (9 holes, in r²SCAN). Between our thin slabs of one compound, the distance of the substrate's own lines from each other varies by up to about 0.4 eV (0.7 in SrTiO₃). No shift of a surface species from a free molecule was checked against measurements, and such a one also has the error of the face's vacuum level. The lines are for this coverage, and include the field of the species in the other cells. In three PBEsol tests outside metals, a quarter of the coverage moved a line by 0.14 to 0.37 eV, or 14 to 27% of the species' change to the vacuum level. A line also depends on its structure: bonds 0.02 Å shorter moved one molecule's Hf 4f by 0.22 eV.", "substrate": {"about": "Its own lines are of a hole on one atom near the clean slab's middle, which is only 5 Å under its outermost atoms, moved by their initial-state shifts to the mean of that element's atoms there.", "doubt": "This polar slab has a field of its own, which tilted the inner levels by about 0.38 eV a bilayer in a PBEsol test of one ending. That lowers the top's lines against the substrate's own by roughly 0.55 eV, which isn't taken out, and can be most of a shift.", "binding_energy_eV": {"Al 2p3/2": {"r²SCAN": 78.52, "HSE06": 78.49, "PBEsol": 78.33}, "N 1s": {"r²SCAN": 401.79, "HSE06": 401.89, "PBEsol": 401.9}}, "standard_deviation_of_those_atoms'_levels_in_r²SCAN_eV": {"Al": 0.2, "N": 0.04}, "electronic_permittivity_in_the_slab's_middle_in_r²SCAN": 4.3, "change_of_the_vacuum_level_from_the_clean_face's_in_r²SCAN_eV": 0.24}, "lines": [{"line": "O 1s", "atom": "O1", "which_is": "O in C2H3O2, bonded to C, and to Al of the surface", "atoms_like_it_with_itself": 1, "bond_lengths_ang": {"C": [1.29], "surface Al": [1.77]}, "height_over_the_clean_face's_outermost_heavy_atom_ang": 0.0, "binding_energy_eV": {"r²SCAN": 537.33, "HSE06": 537.28, "PBEsol": 537.29}, "shifts": [{"from": "free AcOH's O bonded to C", "eV": {"r²SCAN": -0.86, "HSE06": -0.92, "PBEsol": -0.97}, "initial-state_part_in_r²SCAN_eV": 0.82, "final-state_part_in_r²SCAN_eV": -1.68}], "in_r²SCAN": {"bader_charge_without_and_with_the_hole_e": [-1.4, -0.8], "species'_gain_of_bader_electrons_with_the_hole": 0.15, "correction_for_the_hole's_images_already_included_eV": 3.42}}, {"line": "C 1s", "atom": "C2", "which_is": "C in C2H3O2, bonded to 2 O and C", "atoms_like_it_with_itself": 1, "bond_lengths_ang": {"O": [1.24, 1.29], "C": [1.49]}, "height_over_the_clean_face's_outermost_heavy_atom_ang": 1.2, "doubt": "Its energy was slow to settle, probably as electrons drifted into a level that the hole pulls down. So every functional's value may include some or all of that transfer, and a measured line may be split, or lie higher. ", "binding_energy_eV": {"r²SCAN": 294.0, "HSE06": 294.27, "PBEsol": 293.79}, "shifts": [{"from": "free AcOH's C bonded to 2 O and C", "eV": {"r²SCAN": -1.26, "HSE06": -1.21, "PBEsol": -1.38}, "initial-state_part_in_r²SCAN_eV": 0.46, "final-state_part_in_r²SCAN_eV": -1.72}], "in_r²SCAN": {"bader_charge_without_and_with_the_hole_e": [1.64, 0.51], "species'_gain_of_bader_electrons_with_the_hole": 0.22, "correction_for_the_hole's_images_already_included_eV": 3.51}}, {"line": "O 1s", "atom": "O3", "which_is": "O in C2H3O2, bonded to C", "atoms_like_it_with_itself": 1, "bond_lengths_ang": {"C": [1.24]}, "hydrogen_bonds": ["accepted from O, 2.07 Å from the H", "accepted from O, 1.50 Å from the H"], "height_over_the_clean_face's_outermost_heavy_atom_ang": 1.6, "binding_energy_eV": {"r²SCAN": 537.01, "HSE06": 537.0, "PBEsol": 537.03}, "shifts": [{"from": "free AcOH's O bonded to C", "eV": {"r²SCAN": -1.18, "HSE06": -1.2, "PBEsol": -1.23}, "initial-state_part_in_r²SCAN_eV": 0.44, "final-state_part_in_r²SCAN_eV": -1.62}], "in_r²SCAN": {"bader_charge_without_and_with_the_hole_e": [-1.23, -0.7], "species'_gain_of_bader_electrons_with_the_hole": 0.16, "correction_for_the_hole's_images_already_included_eV": 3.55}}, {"line": "C 1s", "atom": "C4", "which_is": "C in C2H3O2, bonded to 3 H and C", "atoms_like_it_with_itself": 1, "bond_lengths_ang": {"H": [1.09, 1.09, 1.09], "C": [1.49]}, "height_over_the_clean_face's_outermost_heavy_atom_ang": 2.2, "binding_energy_eV": {"r²SCAN": 290.08, "HSE06": 290.12, "PBEsol": 290.0}, "shifts": [{"from": "free AcOH's C bonded to 3 H and C", "eV": {"r²SCAN": -1.5, "HSE06": -1.49, "PBEsol": -1.57}, "initial-state_part_in_r²SCAN_eV": -0.26, "final-state_part_in_r²SCAN_eV": -1.24}], "in_r²SCAN": {"bader_charge_without_and_with_the_hole_e": [-0.04, -1.11], "species'_gain_of_bader_electrons_with_the_hole": 0.11, "correction_for_the_hole's_images_already_included_eV": 3.73}}, {"line": "Al 2p3/2", "atom": "Al5", "which_is": "surface Al bonded to 3 N, and to O of the species", "atoms_like_it_with_itself": 1, "bond_lengths_ang": {"N": [1.88, 1.89, 1.89], "species O": [1.77]}, "height_over_the_clean_face's_outermost_heavy_atom_ang": -1.8, "binding_energy_eV": {"r²SCAN": 78.7, "HSE06": 78.68, "PBEsol": 78.49}, "shifts": [{"from": "the substrate's own line", "eV": {"r²SCAN": 0.17, "HSE06": 0.18, "PBEsol": 0.16}, "initial-state_part_in_r²SCAN_eV": -0.03, "final-state_part_in_r²SCAN_eV": 0.2}], "in_r²SCAN": {"bader_charge_without_and_with_the_hole_e": [2.43, 2.77], "correction_for_the_hole's_images_already_included_eV": 3.13}}, {"line": "O 1s", "atom": "O6", "which_is": "surface O bonded to 2 H and Al", "atoms_like_it_with_itself": 1, "bond_lengths_ang": {"H": [1.0, 1.14], "Al": [1.79]}, "hydrogen_bonds": ["donated to O, 1.67 Å from the H", "donated to O, 1.27 Å from the H"], "height_over_the_clean_face's_outermost_heavy_atom_ang": 0.0, "binding_energy_eV": {"r²SCAN": 537.14, "HSE06": 537.11, "PBEsol": 537.03}, "in_r²SCAN": {"bader_charge_without_and_with_the_hole_e": [-1.48, -0.88], "correction_for_the_hole's_images_already_included_eV": 3.32}}, {"line": "O 1s", "atom": "O7", "which_is": "surface O bonded to 2 H and Al", "atoms_like_it_with_itself": 1, "bond_lengths_ang": {"H": [1.02, 1.03], "Al": [1.82]}, "hydrogen_bonds": ["donated to O, 1.57 Å from the H", "donated to O, 1.50 Å from the H"], "height_over_the_clean_face's_outermost_heavy_atom_ang": 0.0, "binding_energy_eV": {"r²SCAN": 537.88, "HSE06": 537.87, "PBEsol": 537.74}, "in_r²SCAN": {"bader_charge_without_and_with_the_hole_e": [-1.47, -0.88], "correction_for_the_hole's_images_already_included_eV": 3.31}}, {"line": "O 1s", "atom": "O8", "which_is": "surface O bonded to 2 H", "atoms_like_it_with_itself": 1, "bond_lengths_ang": {"H": [1.0, 1.01]}, "hydrogen_bonds": ["accepted from O, 1.27 Å from the H", "donated to O, 1.62 Å from the H", "donated to O, 1.68 Å from the H"], "height_over_the_clean_face's_outermost_heavy_atom_ang": 1.5, "binding_energy_eV": {"r²SCAN": 537.53, "HSE06": 537.53, "PBEsol": 537.42}, "in_r²SCAN": {"bader_charge_without_and_with_the_hole_e": [-1.33, -0.85], "correction_for_the_hole's_images_already_included_eV": 3.51}}, {"line": "O 1s", "atom": "O9", "which_is": "surface O bonded to H and Al", "atoms_like_it_with_itself": 1, "bond_lengths_ang": {"H": [0.96], "Al": [1.76]}, "hydrogen_bonds": ["accepted from O, 1.67 Å from the H"], "height_over_the_clean_face's_outermost_heavy_atom_ang": 0.0, "binding_energy_eV": {"r²SCAN": 536.19, "HSE06": 536.14, "PBEsol": 536.16}, "in_r²SCAN": {"bader_charge_without_and_with_the_hole_e": [-1.44, -0.84], "correction_for_the_hole's_images_already_included_eV": 3.28}}], "agreement_of_the_functionals": {"shifts_whose_sign_they_agree_on": 5, "shifts_whose_sign_they_disagree_on": 0, "their_mean_span": "0.09 eV, or 9% of the shifts' mean size"}, "clean_face's_top_atoms'_binding_energies_in_r²SCAN_eV": ["O bonded to H and Al, 0.0 Å deep: 536.32", "Al bonded to O and 3 N, 1.8 Å deep: 78.31", "O bonded to 2 H and Al, 0.0 Å deep: 538.47"], "structure": {"about": "In Å, with z along the outward normal. The atoms with lines are numbered, and the rest of the species and the slab's nearest atoms follow.", "cell_ang": [[10.752, 0.0, 0.0], [-5.376, 9.311, 0.0], [0.0, 0.0, 24.0]], "atoms": ["O1 0.00 0.00 0.00", "C2 0.18 0.28 1.24", "O3 0.97 1.16 1.63", "C4 -0.64 -0.49 2.22", "Al5 0.02 0.17 -1.76", "O6 2.91 -1.15 0.02", "O7 2.70 2.00 0.01", "O8 1.92 -2.70 1.58", "O9 5.19 0.14 -0.01", "H -0.12 -0.57 3.18", "H -0.89 -1.47 1.82", "H -1.57 0.06 2.38", "H 5.19 1.00 0.42", "H 3.78 -0.73 0.26", "H 1.02 -2.75 1.16", "H 2.34 -3.51 1.16", "H 2.02 1.59 0.65", "H 2.75 3.01 0.19", "H 2.48 -1.84 0.83", "Al 5.38 0.18 -1.75", "Al 2.74 -1.37 -1.75", "Al 2.71 1.74 -1.80", "N -0.87 1.71 -2.35", "N -0.89 -1.39 -2.32", "N 1.82 0.17 -2.34", "H 0.29 2.85 0.65", "H 7.59 -0.47 0.34", "O 2.68 4.57 -0.03", "O -0.16 -3.17 0.04", "O 2.82 -4.59 0.05", "H 6.81 -1.96 0.17", "H 3.21 -7.32 0.52", "H -0.07 -4.13 0.22", "O 7.70 -1.39 0.01", "N 1.79 3.27 -2.38", "N 4.52 -1.39 -2.36"]}, "run_times": ["the ground state of a slab in VASP, in PBEsol and then r²SCAN and then HSE06, with its answer to a field (140 atoms): 779 s on 16 vCPUs (AMD EPYC).", "a core hole of a slab in VASP, in PBEsol and then r²SCAN and then HSE06, 9 runs (140 atoms): 394 to 637 s each on 16 vCPUs (AMD EPYC, Intel Xeon)."]}